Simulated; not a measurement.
{"formula": "NbZnGa", "space_group": "P4/nmm", "property": "relaxed structure and formation energy", "method": {"name": "r²SCAN", "program": "dft", "known_error": "On alloys and other crystals with few anions or none in our tests, it missed measured formation enthalpies by 0.05 eV per atom and volumes by 1.5% on average. Its competing phases and elements may have used any of our builds. Put on one zero, their energies agreed within 0.13 meV per atom in nine of ten, but about one magnetic run in fifty ended in another state."}, "notes": ["A learned potential took the relaxation's first steps, and DFT finished it. No distortion of lower symmetry was looked for, except any that an order of spins or orbitals brings, so the crystal may be unstable against one.", "The hull is built from a list of measured and predicted phases of these elements, in the same method. Most of those were relaxed by a learned potential and then loosely by DFT, which in a few left the potential's cell as it was.", "In our tests the cohesive energies of 22 transition metals missed by 0.4 eV per atom on average, and a compound carries its elements' errors in proportion.", "The states at the Fermi level are averaged over about 0.1 eV.", "The formation energy is relative to bcc Nb, hcp Zn and α-Ga."], "structure": {"origin_choice": 2, "cell": {"a": 3.692, "c": 6.832}, "sites": [["Nb", "2c", 0.25, 0.25, 0.3574], ["Zn", "2a", 0.75, 0.25, 0], ["Ga", "2c", 0.25, 0.25, 0.7397]], "relaxed_in": "r²SCAN", "before_relaxation": {"source": "a calculated one from the Alexandria database", "space_group": "P4/nmm", "origin_choice": 2, "cell": {"a": 3.719, "c": 6.923}, "sites": [["Nb", "2c", 0.25, 0.25, 0.357], ["Zn", "2a", 0.75, 0.25, 0], ["Ga", "2c", 0.25, 0.25, 0.7367]]}}, "values": {"formation_energy_eV_per_atom": -0.261, "energy_above_hull_meV_per_atom": 89, "cohesive_energy_eV_per_atom": 3.84, "band_gap_eV": 0.0, "states_at_fermi_level_per_eV_per_atom": 0.17, "unenhanced_sommerfeld_coefficient_mJ_per_K2_per_mol_of_atoms": 0.39, "density_g_per_cm3": 8.13, "volume_Å3_per_atom": 15.52, "magnetic_order": "none", "dimensions_of_bonding": 3, "is_polar": false, "nearest_neighbours_Å": {"Zn–Ga": 2.56, "Nb–Ga": 2.61}, "neighbours": {"Nb": "5 Ga (1 at 2.61 and 4 at 2.69 Å), 4 Zn at 3.06 Å and 4 Nb at 3.26 Å", "Zn": "4 Ga at 2.56 Å, 4 Zn at 2.61 Å and 4 Nb at 3.06 Å [cuboctahedron]", "Ga": "4 Zn at 2.56 Å and 5 Nb (1 at 2.61 and 4 at 2.69 Å)"}, "shortest_distances_of_other_pairs_Å": {"Ga–Ga": 3.69}, "lowest_mixture_of_other_formulas": [{"formula": "NbZn2Ga", "space_group": "P4/mmm", "share_of_atoms": 0.667, "formation_energy_eV_per_atom": -0.314, "structure_is_from": "OQMD"}, {"formula": "Nb3Ga2", "space_group": "P4/mbm", "share_of_atoms": 0.208, "formation_energy_eV_per_atom": -0.449, "structure_is_from": "the Materials Project"}, {"formula": "NbGa2", "space_group": "Pnma", "share_of_atoms": 0.125, "formation_energy_eV_per_atom": -0.378, "structure_is_by_analogy": true}], "energy_above_that_mixture_meV_per_atom": 89}, "notes_on_the_results": {"notes": ["Another structure of this formula, one built by analogy with a form of NbZnAl, in space group Amm2, lies 74 meV per atom below the crystal. That structure has a formation energy of −0.335 eV per atom and 15.0 Å³ per atom, and is listed with 12 atoms in its primitive cell. On its own mesh of k-points, that structure's gap is zero in r²SCAN.", "No lower state came from starting with parallel spins.", "Its electrons could fill whole bands, but these overlap the next by at least 0.71 eV."]}, "run_times": {"relaxation_and_ground_state": ["The learned potential PET-MAD, first guess at the structure, which DFT may not use (6 atoms): 10 s on 4 vCPUs (AMD EPYC).", "r²SCAN single point, 5 runs (6 atoms): from 9 s (100 k-points, spin-polarised) to 15 s (968 k-points) on 4 vCPUs (Intel Xeon), summing to 57 s.", "r²SCAN relaxation (6 atoms, 392 k-points, 5 steps): 12 s on 4 vCPUs (Intel Xeon).", "r²SCAN single point with band energies (6 atoms, 486 k-points, bands at 234 k-points): 28 s on 4 vCPUs (Intel Xeon).", "Together these used 7.1 vCPU-minutes."]}}